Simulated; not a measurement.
{"formula": "C18H14N2O6", "space_group": "P-1", "property": "Bader charges", "method": {"name": "r²SCAN+rVV10, with Bader's analysis of the density", "program": "our DFT code", "known_error": "In our tests on over 100 crystals, our DFT code's and VASP's mean charges of an element differed by 0.01 e in the median, and by about 0.3 e at most, in perchlorates, where our DFT code's match a calculation with all the electrons."}, "notes": ["Sites are numbered by element in the order of the structure's list, and are given only where an element's atoms differ by 0.05 e or more.", "A Bader charge is not an oxidation state: in a salt it's usually smaller, and in an alloy it also counts how the atoms share the space.", "Our own script averages the atoms' charges, and gives any maximum of the density on a bond between two like atoms of a non-metal or metalloid to those atoms."], "caution": "The crystal's structure or ground state is in some doubt; see the notes after the results.", "structure": {"cell": {"a": 6.587, "b": 7.043, "c": 16.728, "alpha": 93.45, "beta": 97.96, "gamma": 102.07}, "sites": [["C", "2i", 0.0007, 0.0881, 0.3316], ["C", "2i", 0.0038, 0.213, 0.4706], ["C", "2i", 0.014, 0.4654, 0.1918], ["C", "2i", 0.0439, 0.6624, 0.3951], ["C", "2i", 0.0809, 0.3208, 0.5419], ["C", "2i", 0.095, 0.5674, 0.2679], ["C", "2i", 0.0946, 0.0656, 0.264], ["C", "2i", 0.1177, 0.1895, 0.4041], ["C", "2i", 0.1277, 0.7501, 0.9582], ["C", "2i", 0.1411, 0.4652, 0.1324], ["C", "2i", 0.3075, 0.6664, 0.2834], ["C", "2i", 0.3089, 0.1425, 0.269], ["C", "2i", 0.3347, 0.2634, 0.4073], ["C", "2i", 0.354, 0.5726, 0.1476], ["C", "2i", 0.3545, 0.2796, 0.9122], ["C", "2i", 0.392, 0.7649, 0.3626], ["C", "2i", 0.4312, 0.2407, 0.3401], ["C", "2i", 0.4356, 0.6691, 0.2231], ["H", "2i", 0.0059, 0.9893, 0.2079], ["H", "2i", 0.1478, 0.6142, 0.8185], ["H", "2i", 0.1601, 0.8634, 0.5398], ["H", "2i", 0.1655, 0.9718, 0.6704], ["H", "2i", 0.1438, 0.8182, 0.0195], ["H", "2i", 0.1455, 0.861, 0.9153], ["H", "2i", 0.2429, 0.399, 0.5571], ["H", "2i", 0.2462, 0.6632, 0.9551], ["H", "2i", 0.2275, 0.3042, 0.8672], ["H", "2i", 0.3098, 0.2887, 0.9722], ["H", "2i", 0.3897, 0.1379, 0.8972], ["H", "2i", 0.4291, 0.3352, 0.4635], ["H", "2i", 0.4018, 0.2532, 0.7627], ["H", "2i", 0.4023, 0.7022, 0.6589], ["O", "2i", 0.0794, 0.3707, 0.0585], ["O", "2i", 0.2509, 0.7525, 0.4172], ["O", "2i", 0.294, 0.0543, 0.1331], ["O", "2i", 0.3993, 0.8507, 0.7931], ["O", "2i", 0.4301, 0.1454, 0.6133], ["O", "2i", 0.4602, 0.5698, 0.0845], ["N", "2i", 0.0361, 0.4302, 0.6749], ["N", "2i", 0.4073, 0.1145, 0.1983]], "relaxed_in": "r²SCAN+rVV10", "starting_structure": "a measured one from the Crystallography Open Database"}, "values": {"mean_charges_e": {"C": 0.3, "H": 0.08, "O": -0.95, "N": -0.48}, "charges_of_unlike_sites_e": {"C1": -0.01, "C2": -0.01, "C3": -0.01, "C4": 1.23, "C5": 0.01, "C6": 0.49, "C7": 0.0, "C8": 0.01, "C9": 0.44, "C10": 0.58, "C11": 0.0, "C12": 0.24, "C13": -0.01, "C14": 0.58, "C15": 0.41, "C16": 1.52, "C17": 0.01, "C18": 0.0, "H1": 0.09, "H2": 0.12, "H3": 0.11, "H4": 0.12, "H5": 0.08, "H6": 0.04, "H7": 0.08, "H8": 0.07, "H9": 0.03, "H10": 0.11, "H11": 0.05, "H12": 0.06, "H13": 0.09, "H14": 0.12, "O1": -1.15, "O2": -1.16, "O3": -0.5, "O4": -0.51, "O5": -1.23, "O6": -1.14, "N1": -1.3, "N2": 0.33}, "mean_basin_volumes_Å3": {"C": 9.3, "H": 6.2, "O": 15.3, "N": 11.9}}, "ground_state": {"method": "r²SCAN+rVV10", "program": "our DFT code", "energy_above_hull_meV_per_atom": 337, "magnetic_order": "none"}, "notes_on_the_results": {"notes": ["The remaining notes are on the crystal's structure and ground state.", "Its volume ends 6% smaller than in the measured structure from which it began. The calculation leaves out thermal and zero-point expansion.", "In our tests on crystals of molecules, so narrow a gap in r²SCAN+rVV10 was typically 25 to 40% narrower than HSE06's, which may itself be too narrow."]}, "run_times": {"this_property": ["Our DFT code, r²SCAN+rVV10 single point with Bader charges (80 atoms, 60 k-points): 64 s on 16 vCPUs (AMD EPYC)."]}}